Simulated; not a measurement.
{"fragment": "AlH", "formula": "AlH", "face": "RhAl(110)", "about": "Part of a network of reactions for the thermal atomic layer deposition of RhAl on itself. The slab was cut from the crystal at rev-vdW-DF2's lattice (a = 2.990 Å), and is 6.4 Å thick, with its lowest 50% of atoms held and Al and Rh outermost. In rev-vdW-DF2 it had the lowest surface energy of 8 endings of 5 low-index faces that aren't polar, each in its smallest cell, at chemical potentials midway between those of the film's equilibria with its two neighbouring solids. In rev-vdW-DF2's tests of this slab with Cl, CO and an adatom, a finer k-mesh than the energies' moved an energy of adsorption by up to 0.04 eV (2.3%), a wider cell (where the site was the same) by 0.009 eV (0.5%), and more held layers by 0.06 eV (3.7%), where the percentages are of those energies' mean size.", "method": "Plane-wave PAW DFT. rev-vdW-DF2 made the structures and vibrations, from starts that learned potentials proposed, and r²SCAN+rVV10, optB88-vdW and RPBE are single points on those structures. optB88-vdW is close kin to rev-vdW-DF2, so their agreement shows little, and RPBE has no dispersion, so it binds large fragments too weakly. A star marks what is adsorbed. Each fragment is alone in its cell on a clean face, where a film that grows is crowded and rough. Energies are electronic, with no zero-point energy unless they say so. The slab is Al32Rh32, with its lowest 32 atoms held, in a cell of 1.01 nm² by 22.5 Å, with a dipole correction. Its k-mesh is 2×2 shifted for structures and 3×3 for energies, which are extrapolated from a Gaussian smearing of 0.2 eV. Each energy had a search for lower electronic states. rev-vdW-DF2's also tested for a magnet, and the other methods have spin only where it found one. Free molecules and solids were relaxed in rev-vdW-DF2 too, in cells and meshes of their own, and each method has one cutoff for them and the slab. Atoms count as bonded within 1.22 times the sum of their covalent radii plus 0.1 Å, and hollows of different stacking aren't told apart. Wavenumbers are with the slab held still, so by the reduced mass the stretch of a bond to one of its atoms is too low, by up to about half where that atom is much the lighter.", "search": "The learned potential PET-MAD relaxed 32 starts, which were made by docking it at random sites. It then tried 16 changes to the lowest. Another learned potential relaxed 48 more starts. DFT relaxed 2 of the proposed structures.", "known_errors": ["Against 9 binding energies of H, O and small molecules on Ru, Rh and Ir, derived from measurements, the mean absolute error was 0.33 eV (29% of the mean size) in rev-vdW-DF2, 0.49 (43%) in r²SCAN+rVV10, 0.33 (29%) in optB88-vdW and 0.29 (25%) in RPBE. In rev-vdW-DF2, all of them were too strong. RPBE's error is mostly that of NH₃ and two alkanes, which it binds too weakly or not at all. In rev-vdW-DF2, 7 differences between them of over 0.2 eV (0.61 on average) were 25% off, and 100% had the right sign. So rev-vdW-DF2 missed our pass mark (0.2 eV and 25%, with differences under 50% off and 85% right in sign). Trends between faces are barely tested. No measured case had a halogen, a precursor or a large ligand, or was on Mo or a compound.", "In all 26 whole reactions that were checked against tabulated enthalpies (of metal halides, carbonyls and RuO₄), all four methods put the way from the gaseous precursor to the film too far uphill, by a mean 1.6 to 1.9 eV a molecule (47% to 57% of the mean size). Their spread doesn't show this error, and how it's shared among the steps is unknown.", "A random 75 early fragments were searched again, about three times as hard and from another seed. In rev-vdW-DF2 that found a state over 0.1 eV lower (3% of a mean formation energy) in 6 of them, by at most 0.8 eV. The larger ones among them had had about 50 to 65 starts on PET-MAD, where later ones have 112."], "first_starts_that_became_something_else_on_PET-MAD": {"Al* + H*": 9}, "formation_energy_eV": {"reaction": "Al(solid) + 0.5 H2(g) → AlH*", "rev-vdW-DF2": -1.05, "r²SCAN+rVV10": -1.11, "optB88-vdW": -1.12, "RPBE": -0.85, "range": "0.27 eV, 26% of their mean size (0.07 eV without RPBE)", "signs": "agree"}, "in_rev-vdW-DF2": {"bonded": "Al to 2 Al and 2 Rh", "bonds_to_the_slab_Å": {"Al1–Rh(s)": [2.45, 2.45], "Al1–Al(s)": [2.9, 2.9]}, "own_bonds_Å": {"Al1–H2": 1.59}, "bader_charge_e": 1.03, "bader_charges_e": {"Al1": 1.72, "H2": -0.69}, "work_function_eV": {"clean": 5.05, "with_it": 5.05}, "d_band_centre_of_the_bonded_atoms_when_clean_eV": -1.61, "largest_move_of_a_slab_atom_Å": 0.09, "wavenumbers_cm-1": "130 157 312 388 433 1857", "poses_and_their_eV_above_it_on_the_structures_mesh": [["Al to 2 Al and 2 Rh", 0.0], ["Al to 2 Al and 2 Rh; H to 1 Rh", 0.39]], "structure_Å": "Al1 0.00 0.00 1.86; H2 0.00 0.00 3.45; Al(s) -1.78 1.26 -0.06; Al(s) 1.78 -1.26 -0.06; Rh(s) 0.85 1.20 -0.11; Rh(s) -0.85 -1.20 -0.11"}, "run_times": ["a search for a fragment's poses with the learned potential PET-MAD (66 atoms): 117 s on 16 vCPUs (Intel Xeon).", "relaxations with a learned potential, and not DFT (66 atoms): 5 s on one shared H100.", "rev-vdW-DF2 relaxation of a slab, 3 runs (64 to 66 atoms): 21 to 45 s each on 16 vCPUs (AMD EPYC).", "rev-vdW-DF2 single point on a slab, with a search for lower electronic states, 3 runs (64 to 66 atoms): 12 to 139 s each on 16 vCPUs (AMD EPYC).", "r²SCAN+rVV10 single point on a slab, with a search for lower electronic states, 2 runs (64 to 66 atoms): 55 to 81 s each on 16 vCPUs (AMD EPYC).", "optB88-vdW single point on a slab, with a search for lower electronic states, 2 runs (64 to 66 atoms): 19 to 65 s each on 16 vCPUs (AMD EPYC, Intel Xeon).", "RPBE single point on a slab, with a search for lower electronic states, 2 runs (64 to 66 atoms): 16 s each on 16 vCPUs (AMD EPYC).", "rev-vdW-DF2 force constants of an adsorbate by finite differences in the DFT code (66 atoms): 127 s on 16 vCPUs (Intel Xeon)."]}